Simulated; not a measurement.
{"title": "Ca dissolved in HfB₂", "series": ["Ca in conducting borides, oxides and phosphides, on a metal's site", "Guests in HfB₂, on the Hf site"], "method": "Plane-wave PAW DFT in our DFT code, in a neutral periodic cell of the ideal crystal, of fixed size, at 0 K, with no zero-point energy or spin–orbit coupling. The learned potential PET-OMat-S 1.0 proposed starting structures, and gives none of the values. r²SCAN relaxed them with quicker settings: a 2×2×2 k-mesh, a smearing of 0.2 eV, coarser grids, larger cores for a host's late metals, and plane waves that fade out around 390 eV. r²SCAN's energies are single points at those structures, on a 5×5×5 mesh (interpolated from a coarser one) with that cutoff at 390 eV and a search for lower electronic and magnetic states, and are extrapolated from a smearing of 0.1 eV to none. PBEsol, RPBE and optB86b-vdW gave single points on the coarse mesh, with spin only where r²SCAN has moments and with those structures stretched to each one's own lattice, and take r²SCAN's correction for the mesh.", "definitions": "A solution energy is that of putting one guest atom in the crystal, and is positive where that costs energy. The guest comes from face-centred cubic Ca. A removed host atom goes to a reservoir at either of two limits. Each is where the host meets that pure element (hexagonal close-packed Hf; α-rhombohedral B) or, if that comes first, where the other element's vacancies cost nothing. Each method has its own limits, which are named as in r²SCAN. These are outer bounds, which ignore antisites, the host's other compounds and any that the guest would form. A relaxation volume is by how much the defect would swell the crystal at a fixed shape (which the bulk modulus also assumes), from the cell's pressure. The strain energy is roughly what that swelling would take off the solution energy, and hasn't been taken off. A route's highest saddle includes the making of any vacancy, and so is its activation energy in equilibrium, along its easiest direction. Routes and sites that aren't listed aren't compared, and may be lower.", "known_errors": "These solution energies haven't been checked against measurements. In compounds, activation energies were on average 51% off the measured ones, and 9 of 10 were too high. That misses our mark for the values. In tests, a final mesh 1.6 times as dense moved 9 solution energies by 0.03 eV on average (0.9% of their size, and 0.06 eV at most). Cells of twice the size moved 15 solution energies by 0.05 eV on average (1.4% of their size, and 0.19 eV at most). VASP in our DFT code's place moved 9 solution energies by 0.01 eV on average (0.3% of their size, and 0.03 eV at most).", "doubts": ["Some of these results are doubtful; see the notes after them."], "host": {"name": "HfB₂", "structure": "AlB₂ type", "space_group": "P6/mmm (191)", "r²SCAN lattice constants, Å": [3.137, 3.137, 3.479], "r²SCAN bulk modulus, GPa": 258, "supercell": "192 sites, at least 12.55 Å from their images", "formation energy, eV per atom": {"r²SCAN": -1.07, "PBEsol": -1.08, "RPBE": -0.98, "optB86b-vdW": -1.04}, "r²SCAN mean Bader charges, e": {"Hf": 1.7, "B": -0.85}, "r²SCAN chemical potentials, in eV from the pure elements'": {"Hf-rich": {"Hf": 0.0, "B": -1.6}, "B-rich": {"Hf": -3.21, "B": 0.0}}}, "sites": {"on the Hf site": {"solution energy, eV": {"against pure Hf": {"r²SCAN": 2.5, "PBEsol": 2.56, "RPBE": 2.54, "optB86b-vdW": 2.29}, "Hf-rich": {"r²SCAN": 2.5, "PBEsol": 2.56, "RPBE": 2.54, "optB86b-vdW": 2.29}, "B-rich": {"r²SCAN": -0.71, "PBEsol": -0.68, "RPBE": -0.4, "optB86b-vdW": -0.83}}, "agreement": "r²SCAN, PBEsol, RPBE and optB86b-vdW put its value against pure Hf from 2.29 to 2.56 eV, a spread of 11% of r²SCAN's value.", "in r²SCAN": {"guest's nearest atoms' distances, Å": {"B": [2.53, 2.53, 2.53, 2.53, 2.53, 2.53, 2.53, 2.53, 2.53, 2.53, 2.53, 2.54], "Hf": [3.14, 3.14, 3.14, 3.14, 3.14, 3.14]}, "guest's Bader charge, e": 1.17, "guest's Bader volume, Å³": 9.8, "guest's moment, μB": 0.0, "relaxation volume, Å³": 4.2, "those distances in the perfect crystal, Å": {"B": [2.51, 2.51, 2.51, 2.51, 2.51, 2.51, 2.51, 2.51, 2.51, 2.51, 2.51, 2.51], "Hf": [3.14, 3.14, 3.14, 3.14, 3.14, 3.14]}, "guest's distance from the site, Å": 0.0, "largest move of a host atom, Å": 0.03, "strain energy of the fixed cell, eV": 0.01, "atoms around the guest (x y z from it, Å)": "B -1.58 -0.91 1.76; B -1.58 -0.91 -1.76; B -1.58 0.91 1.76; B -1.58 0.91 -1.76; B 0.00 1.82 -1.76; B 0.00 1.82 1.76; B 1.58 -0.91 1.76; B 0.00 -1.82 1.76; B 0.00 -1.82 -1.76; B 1.58 0.91 1.76; B 1.58 0.91 -1.76; B 1.58 -0.91 -1.76; Hf 1.57 -2.72 0.00; Hf -1.57 2.72 0.00; Hf -3.14 0.00 0.00; Hf -1.57 -2.72 0.00; Hf 1.57 2.72 0.00; Hf 3.14 0.00 0.00; Hf 0.00 0.00 3.50; Hf 0.00 0.00 -3.50"}}}, "compared": {"Hf-rich": {"each route's highest saddle over the guest on its lowest site, eV": {"by Hf vacancies": {"r²SCAN": 11.28, "PBEsol": 11.8, "RPBE": 10.69, "optB86b-vdW": 11.26}}}, "B-rich": {"each route's highest saddle over the guest on its lowest site, eV": {"by Hf vacancies": {"r²SCAN": 8.07, "PBEsol": 8.56, "RPBE": 7.75, "optB86b-vdW": 8.14}}}}, "notes_on_the_results": {"doubts": ["In r²SCAN the guest and a vacancy on the Hf sites still repel by 0.40 eV when 5.43 Å apart. If that comes from the cell's size, that site's solution, binding and activation energies are off by up to as much.", "The route by Hf vacancies has doubts, which its own record lists."]}, "run_times": ["r²SCAN relaxation of the perfect supercell, in our DFT code (192 atoms): 156 s on 16 vCPUs (AMD EPYC).", "r²SCAN single points at the full cutoff, on the fine mesh with a search for lower electronic states, and on the coarse mesh, in our DFT code (192 atoms): 618 s on 32 vCPUs (AMD EPYC).", "single points in PBEsol, RPBE, optB86b-vdW, in our DFT code (192 atoms): 311 s on 8 vCPUs (AMD EPYC).", "relaxations of a reference crystal or molecule in each functional, in our DFT code, 8 runs (2 to 36 atoms): 8 to 49 s each on 8 vCPUs (AMD EPYC, Intel Xeon 6975P-C).", "a search for single sites' forms with the learned potential PET-OMat-S 1.0, which only proposes structures (192 atoms): 106 s on 4 vCPUs (AMD EPYC).", "r²SCAN relaxations of one site, in our DFT code (192 atoms): 245 s on 8 vCPUs (AMD EPYC 9755).", "r²SCAN single points at the full cutoff, on the fine mesh with a search for lower electronic states, and on the coarse mesh, in our DFT code (192 atoms): 41 s on one H100.", "single points in PBEsol, RPBE, optB86b-vdW, in our DFT code (192 atoms): 13 s on one H100."]}